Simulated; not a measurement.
{"formula": "C6H12N2O2S", "space_group": "P-1", "property": "band gap", "method": {"name": "HSE06, without phonons or spin–orbit coupling, but for the values that name the coupling", "program": "dft", "known_error": "In our tests on crystals of molecules or rare-gas atoms, HSE06's gap was 2 to 4.6 eV narrower than our G₀W₀'s and 3.8 narrower than one measured band gap, though 0.3 above one edge of absorption."}, "notes": ["Coordinates of k are in the reciprocal axes of the conventional cell."], "values": {"band_gap_eV": 4.92, "gap_type": "indirect", "valence_top_at": "Γ", "conduction_bottom_at": "zone-boundary point k = (0, 0.5, 0)", "least_direct_gap_eV": 4.96, "least_direct_gap_at": "zone-boundary point k = (0, 0.5, 0)", "band_gap_with_spin_orbit_eV": 4.92}, "structure": {"cell": {"a": 5.097, "b": 8.601, "c": 9.226, "alpha": 74.2, "beta": 88.4, "gamma": 78.38}, "sites": [["C", "2i", 0.1291, 0.2112, 0.2032], ["C", "2i", 0.1325, 0.2741, 0.4543], ["C", "2i", 0.2223, 0.1461, 0.3674], ["C", "2i", 0.2477, 0.0954, 0.1096], ["C", "2i", 0.2496, 0.2175, 0.6132], ["C", "2i", 0.2589, 0.4679, 0.2232], ["H", "2i", 0.1462, 0.0345, 0.4193], ["H", "2i", 0.1867, 0.9772, 0.1535], ["H", "2i", 0.1757, 0.1481, -0.0075], ["H", "2i", 0.223, 0.7177, 0.9042], ["H", "2i", 0.1871, 0.1036, 0.6737], ["H", "2i", 0.1779, 0.3106, 0.6729], ["H", "2i", 0.2283, 0.6815, 0.632], ["H", "2i", 0.2421, 0.5081, 0.4289], ["H", "2i", 0.2748, 0.396, 0.0335], ["H", "2i", 0.4411, 0.1144, 0.3718], ["H", "2i", 0.4661, 0.0745, 0.1136], ["H", "2i", 0.4674, 0.1977, 0.6121], ["O", "2i", 0.152, 0.6901, 0.5336], ["O", "2i", 0.1567, 0.7653, 0.7984], ["N", "2i", 0.2106, 0.3692, 0.1413], ["N", "2i", 0.2255, 0.4236, 0.3724], ["S", "2i", 0.3642, 0.6463, 0.1409]], "relaxed_in": "r²SCAN+rVV10", "starting_structure": "a measured one from the Crystallography Open Database"}, "ground_state": {"method": "r²SCAN+rVV10", "program": "dft", "energy_above_hull_meV_per_atom": 117, "band_gap_eV": 4.02, "magnetic_order": "none"}, "notes_on_the_results": {"notes": ["Spin–orbit coupling doesn't change the gap in r²SCAN on this structure, and so is taken not to change HSE06's.", "The remaining notes are on the crystal's structure and ground state.", "Its volume ends 7% smaller than in the measured structure from which it began. The calculation leaves out thermal and zero-point expansion."]}, "run_times": {"this_property": ["HSE06 single point with band energies (46 atoms, 16 k-points, bands at 5 k-points): 22 s on 16 vCPUs (AMD EPYC).", "r²SCAN single point, 2 runs (46 atoms): 5 s (30 k-points) and 11 s (108 k-points) on 16 vCPUs (AMD EPYC).", "r²SCAN single point with band energies, 2 runs (46 atoms, 30 k-points): 8 s (bands at 14 k-points) and 13 s (bands at 100 k-points) on 16 vCPUs (AMD EPYC).", "r²SCAN+SOC single point with band energies (46 atoms, 30 k-points, with a search for the band edges over many further k-points): 19 s on 16 vCPUs (AMD EPYC).", "Together these used 21 vCPU-minutes.", "Of these, the runs added for a study of the band edges with spin–orbit coupling (methods run: r²SCAN, r²SCAN+SOC) used 15 vCPU-minutes.", "A calculation may also rest on runs that weren't added for it."]}}